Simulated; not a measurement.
{"formula": "Cs5Ce2Cl12", "space_group": "C2/m", "property": "magnetic ground state among collinear orders", "method": {"name": "r²SCAN+U (U = 1 eV on Ce)", "program": "dft", "known_error": "On oxides and halides of Ce and uranium we have tested it on only two measured magnets, which are too few to give its error."}, "notes": ["The moments are spins alone, and a site's is that within a sphere whose radius is about 0.4 of its atom's shortest bond.", "The polarisation is averaged over about 0.1 eV.", "The electrons with a U may settle in several states, and this is the lowest that a search found in this cell. The moment on Ce is the spin alone, without the orbital moment, which opposes the spin and is usually larger."], "caution": "Some of these results are doubtful; see the notes after them.", "structure": {"cell": {"a": 16.486, "b": 10.033, "c": 8.51, "beta": 101.4}, "sites": [["Cs", "2a", 0, 0, 0], ["Cs", "4i", 0.2509, 0, 0.5154], ["Cs", "4i", 0.3643, 0, 0.9844], ["Ce", "4h", 0, 0.2489, 0.5], ["Cl", "4i", 0.0696, 0, 0.6519], ["Cl", "4i", 0.4699, 0, 0.6652], ["Cl", "8j", 0.1035, 0.204, 0.2872], ["Cl", "8j", 0.1472, 0.2983, 0.7069]], "relaxed_in": "r²SCAN+U (U = 1 eV on Ce)", "starting_structure": "a calculated one from the Alexandria database"}, "values": {"magnetic_order": "ferromagnetic", "kind_of_order_is_decided_in_this_method": false, "net_moment_μB_per_formula_unit": 1.0, "magnetisation_T": 0.017, "site_moments_μB": {"Ce": 0.54}, "spin_polarisation_at_fermi_level_percent": 100, "whole_band_gap_of_the_insulating_spin_eV": 2.46, "list_of_orders": [{"order": "spins opposed in none of the Ce–Ce pairs at 4.99 Å, none at 5.04 Å, all at 8.24 Å and none at 8.51 Å", "energy_meV_per_magnetic_atom": 0.0}, {"order": "parallel spins", "energy_meV_per_magnetic_atom": 0}, {"order": "spins opposed in none of the Ce–Ce pairs at 4.99 Å, none at 5.04 Å, none at 8.24 Å and all at 8.51 Å", "energy_meV_per_magnetic_atom": 0.0}, {"order": "spins opposed in none of the Ce–Ce pairs at 4.99 Å, none at 5.04 Å, all at 8.24 Å and all at 8.51 Å", "energy_meV_per_magnetic_atom": 0.0}, {"order": "spins opposed in all of the Ce–Ce pairs at 4.99 Å, all at 5.04 Å, none at 8.24 Å and none at 8.51 Å", "energy_meV_per_magnetic_atom": 1.0}]}, "ground_state": {"method": "r²SCAN+U", "program": "dft", "energy_above_hull_meV_per_atom": 71}, "notes_on_the_results": {"notes": ["By their coarse meshes of k-points, the list's energies can be several meV off.", "The magnetic order is undecided, since the lowest states are too close to rank with confidence. One of them has opposed spins and no net moment, and the values are for another.", "This is the lowest state found from 13 collinear starts. The list's distances and energies, per Ce, are from rougher runs with fewer k-points, on the structure relaxed from parallel spins. With the full k-points, and relaxed only where that promised a gain, the best other state lies within 0.1 meV per Ce of it. The list leaves out further states, from +0.1 up.", "It is a half-metal, with its gap in the minority spin.", "The crystal comes out as a metal with its U, which suits insulators: a U favours moments, and an order of charges or orbitals that would open a gap can be missed."]}}